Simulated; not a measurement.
{"subject": "A step of wet etching: the Si–Ge bond of Si(GeH₃)(OH)₂–GeH₃, attacked in water by HF₂⁻, with no further water molecules", "context": "The cluster is a free molecule that stands for one site of SiGe, with no lattice to hold it. The etchant is met in buffered and dilute HF. Clusters and etchants are crossed systematically, so this needn't be a workable etch, and one step's rate isn't a film's etch rate.", "cluster_smiles": "O[Si:1](O)([GeH3])[GeH3:2]", "etchant_smiles": "[F-:3].F", "numbered_atoms": "1 is the centre, 2 leaves it, and 3 or an atom like it attacks. Protons on N, O, S and halogens are free to move, so the names are of the starting forms.", "total_charge": -1, "method": {"search": "A learned potential (OrbMol-v2), with a correction for the solvent that we fitted to DFT, searched at random for the complexes, intermediates and saddles, with protons passing directly or by way of the other molecules. It kept only paths on which the named etchant breaks the named bond, though a water may bind the centre too, and which leave the cluster's other bonds whole. So an attack by another of the molecules, on another bond or on a capping group may be faster. Most of that search ran on a quicker network that we taught to copy the potential, which then refined the lowest. All structures are closed shells, so no path by way of radicals, or of the solid's own electrons and holes, was searched.", "structures_and_vibrations": "B3LYP-D4 in PySCF, in a C-PCM continuum of water with SMD's radii (but at least 2 Å for metals), then converged the lowest candidates, followed each saddle downhill to both its ends by relaxations in short steps, and gave the vibrations, by differences of its forces. Its basis is def2-SVP on H to F, and def2-TZVP on heavier atoms without the main groups' f functions, with diffuse functions on N, chalcogens and halogens. Every structure, vibration and energy here is from DFT or beyond. ", "energies": "Final energies are single points by PySCF, in the def2-TZVPD basis with density fitting, in SMD's continuum of water at 25 °C, with SMD18's radii for Br and I and at least 2 Å for each metal. Elements past Kr have def2's scalar-relativistic core potentials, and there is no other relativity, no spin–orbit coupling and no counterpoise correction. The second continuum is C-PCM, with 1.2 times the van der Waals radii (1.32 Å for H, and at least 2.4 Å for metals) and no surface tensions. The values in a vacuum are on the same structures. There most ions with two or more negative charges don't bind their last electrons, which only the basis holds in. CCSD(T) is a composite estimate of its basis limit in a vacuum, with ωB97M-V's solvation energy added: Hartree–Fock in quadruple zeta, MP2's correlation extrapolated from triple and quadruple zeta (both by PySCF), and Psi4's DLPNO-CCSD(T) less its local MP2 in triple zeta, with its normal cut-offs, but for a tight one on pairs and looser ones on triples. The bases are jun-cc-pV(n+d)Z for H, B to F and Al to Cl, cc-pwCVnZ for the d block, and aug-cc-pwCVnZ less its highest diffuse shell for the heavier p block, with core potentials from Cu on. The d block's outer cores and the heavier p block's d shells are correlated, and other cores are frozen. On 14 small reactions of ours, the local approximation was 0.014 eV (0.6% of their mean size) from canonical CCSD(T) on average, and at most 0.04 eV (3%), and bound every complex a little too weakly.", "charges_and_bond_orders": "Charges, Wiberg's bond orders (both in intrinsic atomic orbitals) and frontier levels are ωB97M-V's in SMD. Atoms are numbered by their lines in that point's own structure, and angles are in degrees.", "free_energies": "A free energy adds to each method's energy the zero-point and thermal terms of a rigid rotor and harmonic oscillator, with Grimme's free-rotor entropy for soft modes, at 1 mol/L. Each state is the lowest arrangement that was found for it, with no symmetry number or entropy of conformers, so values are for one bond. Changes of conformer and of hydrogen bonds, the moves of protons away from an intermediate's centre or within the reactants' and products' complexes, and a metal's uptake of water are all taken to be fast.", "barriers_and_rates": "The barrier is the largest rise in free energy along the path, from the separate reactants, their complex, or any intermediate that is reached before that rise's top. B3LYP-D4, with estimated thermal terms, judges which minima off the path are so reached. But where such a minimum seemed deep enough to raise the barrier, and its way in lay within about 30 kJ/mol of that top, ωB97M-V at 25 °C settles it for all methods. Every method's barrier is along the path that is lowest by ωB97M-V, which needn't be its own lowest. Rates are Eyring's, with no tunnelling or recrossing. The continuum is that of pure water at 25 °C at every temperature, which is a rough stand-in for a hot or concentrated bath, and its own entropy is counted in the energy. Bringing molecules together costs a gas's entropy here, so a barrier from the separate reactants probably grows too fast with temperature, by roughly 15 kJ/mol in 100 K, and these rates give no reliable activation energy."}, "known_errors": "These calculations missed their check against measurements, in every method. On 31 measured rates of molecules in water, ωB97M-V's barriers are 13 kJ/mol (17%) off on average, which is over a hundredfold in rate. It orders 49 of 53 clearly different pairs of molecules' rates rightly, but its differences are about as far off as the measured ones are large. Against 19 etch rates of Si, Ge and their compounds, each taken as one site's barrier, it's 27 kJ/mol (30%) off, and orders only 16 of 21 clear pairs rightly, so it doesn't predict selectivities. Its 22 activation energies are 30 kJ/mol (51%) too low on average. No molecule tested an oxidation, fluoride's attack on Si, or any bond of Si or Ge but Si–O, and nothing tested HfO₂, ZrO₂, a low-k film or any III–V compound but AlN. For bonds of Ge, ωB97M-V rightly makes SiGe slower than Si in TMAH, but with a barrier 40 kJ/mol (46%) too high. That of Ge in H₂O₂ is 57 (83%) too high, which wrongly makes it slower than Si there, though it really etches far faster. The continuum alone hydrates a small ion too weakly, so with few waters the separate reactants lie too high, by tens of kJ/mol where there are none, and the levels above them are too low. The barrier can still be much higher, with so little water to carry a proton or hydrate the group that leaves. In our own tests, three new searches in place of the one, with an earlier and less thorough way of following them up, moved 102 barriers by 4 kJ/mol (6%) on average, 13 of them by over 10, and by at most 26. Converging and vibrating the structures again in a triple-zeta basis on every atom moved 21 smaller cases' barriers by 1.2 kJ/mol (1.4%) on average, and by at most 4. The forces leave out the grid's response. Adding it, on a finer grid, moved 34 structures' free energies by 0.3 kJ/mol on average (0.4% of a typical barrier), and by at most 3.", "separate_reactants": {"about": "The zero of every level is the cluster alone at 1 mol/L, and the etchant together with its waters at 1 mol/L, each in the continuum.", "cluster": {"centre": "Si2", "centre's_charge": 1.14, "centre's_neighbours": [{"atoms": "Si2–Ge5", "group": "GeH₃, which leaves", "length_ang": 2.399, "bond_order": 0.91, "charge": 0.15}, {"atoms": "Si2–O1", "group": "OH", "length_ang": 1.664, "bond_order": 0.75, "charge": -0.91, "hydrogen_bonds_accepted": 0, "angle_from_the_leaving_atom": 110}, {"atoms": "Si2–O3", "group": "OH", "length_ang": 1.664, "bond_order": 0.75, "charge": -0.91, "hydrogen_bonds_accepted": 0, "angle_from_the_leaving_atom": 110}, {"atoms": "Si2–Ge4", "group": "GeH₃", "length_ang": 2.386, "bond_order": 0.94, "charge": 0.19, "angle_from_the_leaving_atom": 115}], "highest_filled_eV": -9.09, "lowest_empty_eV": 0.843}, "etchant_with_its_waters": {"molecules": "HF₂⁻", "highest_filled_eV": -11.583}}, "mechanism": "associative: the centre takes a new group, and the bond breaks afterwards", "lowest_path_found": [{"point": "the reactants' complex", "molecules": "Ge₂SiH₈O₂ + HF₂⁻", "free_energy_at_25_C_kJ_per_mol": {"ωB97M-V": -3.3, "PBE0-D3(BJ)": -3.9, "r²SCAN-D4": -11.4, "LC-ωPBE-D3(BJ)": 2.6, "CCSD(T)": -3.3, "ωB97M-V in C-PCM": -4.4}, "energy_without_thermal_terms_by_ωB97M-V_kJ_per_mol": -47.4, "centre": "Si2", "centre's_charge": 1.15, "centre's_neighbours": [{"atoms": "Si2–Ge5", "group": "GeH₃, which leaves", "length_ang": 2.402, "bond_order": 0.89, "charge": 0.13}, {"atoms": "Si2–O1", "group": "OH", "length_ang": 1.658, "bond_order": 0.77, "charge": -0.93, "hydrogen_bonds_accepted": 0, "angle_from_the_leaving_atom": 109}, {"atoms": "Si2–O3", "group": "OH", "length_ang": 1.659, "bond_order": 0.76, "charge": -0.93, "hydrogen_bonds_accepted": 0, "angle_from_the_leaving_atom": 109}, {"atoms": "Si2–Ge4", "group": "GeH₃", "length_ang": 2.388, "bond_order": 0.94, "charge": 0.19, "angle_from_the_leaving_atom": 113}]}, {"point": "saddle 1", "what": "Between the two ends of its descents, Si2–F7 forms.", "unstable_mode_per_cm": "85i", "that_mode_mostly_changes": ["Si2–F7"], "free_energy_at_25_C_kJ_per_mol": {"ωB97M-V": 32.0, "PBE0-D3(BJ)": 41.2, "r²SCAN-D4": 31.7, "LC-ωPBE-D3(BJ)": 43.6, "CCSD(T)": 36.2, "ωB97M-V in C-PCM": 32.4}, "energy_without_thermal_terms_by_ωB97M-V_kJ_per_mol": -14.1, "centre": "Si2", "centre's_charge": 1.2, "centre's_neighbours": [{"atoms": "Si2–Ge5", "group": "GeH₃, which leaves", "length_ang": 2.395, "bond_order": 0.9, "charge": 0.15}, {"atoms": "Si2–O1", "group": "OH", "length_ang": 1.718, "bond_order": 0.63, "charge": -0.95, "hydrogen_bonds_accepted": 0, "angle_from_the_leaving_atom": 102}, {"atoms": "Si2–O3", "group": "OH", "length_ang": 1.676, "bond_order": 0.73, "charge": -0.91, "hydrogen_bonds_accepted": 0, "angle_from_the_leaving_atom": 116}, {"atoms": "Si2–Ge4", "group": "GeH₃", "length_ang": 2.394, "bond_order": 0.9, "charge": 0.15, "angle_from_the_leaving_atom": 118}, {"atoms": "Si2–F7", "group": "F", "length_ang": 2.202, "bond_order": 0.19, "charge": -0.64, "hydrogen_bonds_accepted": 1, "angle_from_the_leaving_atom": 79}]}, {"point": "intermediate 1", "what": "an adduct", "molecules": "Ge₂SiH₈O₂F⁻ + HF", "free_energy_at_25_C_kJ_per_mol": {"ωB97M-V": 11.4, "PBE0-D3(BJ)": 19.6, "r²SCAN-D4": 9.9, "LC-ωPBE-D3(BJ)": 22.8, "CCSD(T)": 13.8, "ωB97M-V in C-PCM": 7.9}, "energy_without_thermal_terms_by_ωB97M-V_kJ_per_mol": -36.5, "centre": "Si2", "centre's_charge": 1.24, "centre's_neighbours": [{"atoms": "Si2–Ge5", "group": "GeH₃, which leaves", "length_ang": 2.407, "bond_order": 0.88, "charge": 0.12}, {"atoms": "Si2–O1", "group": "OH", "length_ang": 1.693, "bond_order": 0.7, "charge": -0.92, "hydrogen_bonds_accepted": 0, "angle_from_the_leaving_atom": 118}, {"atoms": "Si2–O3", "group": "OH", "length_ang": 1.826, "bond_order": 0.49, "charge": -0.85, "hydrogen_bonds_accepted": 1, "angle_from_the_leaving_atom": 92}, {"atoms": "Si2–Ge4", "group": "GeH₃", "length_ang": 2.406, "bond_order": 0.88, "charge": 0.13, "angle_from_the_leaving_atom": 121}, {"atoms": "Si2–F6", "group": "F", "length_ang": 1.782, "bond_order": 0.42, "charge": -0.67, "hydrogen_bonds_accepted": 0, "angle_from_the_leaving_atom": 89}]}, {"point": "saddle 2", "what": "Between the two ends of its descents, Si2–Ge5 breaks.", "unstable_mode_per_cm": "64i", "that_mode_mostly_changes": ["Si2–Ge5"], "free_energy_at_25_C_kJ_per_mol": {"ωB97M-V": 15.3, "PBE0-D3(BJ)": 25.1, "r²SCAN-D4": 15.8, "LC-ωPBE-D3(BJ)": 43.5, "CCSD(T)": 13.4, "ωB97M-V in C-PCM": 10.4}, "energy_without_thermal_terms_by_ωB97M-V_kJ_per_mol": -25.7, "centre": "Si2", "centre's_charge": 1.54, "centre's_neighbours": [{"atoms": "Si2–Ge5", "group": "GeH₃, which leaves", "length_ang": 3.213, "bond_order": 0.24, "charge": -0.35}, {"atoms": "Si2–O1", "group": "OH", "length_ang": 1.675, "bond_order": 0.68, "charge": -0.84, "hydrogen_bonds_accepted": 1, "angle_from_the_leaving_atom": 81}, {"atoms": "Si2–O3", "group": "OH", "length_ang": 1.651, "bond_order": 0.75, "charge": -0.9, "hydrogen_bonds_accepted": 0, "angle_from_the_leaving_atom": 82}, {"atoms": "Si2–Ge4", "group": "GeH₃", "length_ang": 2.374, "bond_order": 0.91, "charge": 0.16, "angle_from_the_leaving_atom": 80}, {"atoms": "Si2–F7", "group": "F", "length_ang": 1.647, "bond_order": 0.56, "charge": -0.61, "hydrogen_bonds_accepted": 0, "angle_from_the_leaving_atom": 176}]}, {"point": "intermediate 2", "what": "an intermediate with the bond broken and a new group on the centre", "molecules": "GeSiH₅O₂F + GeH₃⁻ + HF", "free_energy_at_25_C_kJ_per_mol": {"ωB97M-V": 5.3, "PBE0-D3(BJ)": 13.7, "r²SCAN-D4": -0.1, "LC-ωPBE-D3(BJ)": 33.2, "CCSD(T)": 2.3, "ωB97M-V in C-PCM": 0.0}, "energy_without_thermal_terms_by_ωB97M-V_kJ_per_mol": -27.0, "centre": "Si2", "centre's_charge": 1.61, "centre's_neighbours": [{"atoms": "Si2–Ge5", "group": "GeH₃, which leaves", "length_ang": 4.25, "bond_order": 0, "charge": -0.33}, {"atoms": "Si2–O1", "group": "OH", "length_ang": 1.64, "bond_order": 0.76, "charge": -0.91, "hydrogen_bonds_accepted": 0, "angle_from_the_leaving_atom": 79}, {"atoms": "Si2–O3", "group": "OH", "length_ang": 1.632, "bond_order": 0.78, "charge": -0.87, "hydrogen_bonds_accepted": 1, "angle_from_the_leaving_atom": 40}, {"atoms": "Si2–Ge4", "group": "GeH₃", "length_ang": 2.377, "bond_order": 0.92, "charge": 0.16, "angle_from_the_leaving_atom": 151}, {"atoms": "Si2–F6", "group": "F", "length_ang": 1.629, "bond_order": 0.6, "charge": -0.59, "hydrogen_bonds_accepted": 0, "angle_from_the_leaving_atom": 90}], "imaginary_modes_counted_as_real_per_cm": ["25i"]}, {"point": "saddle 3", "what": "Between the two ends of its descents, H9 moves from O3 to Ge5 and H16 moves from F7 to O3.", "unstable_mode_per_cm": "850i", "that_mode_mostly_changes": ["O3–H9", "Ge5–H9"], "free_energy_at_25_C_kJ_per_mol": {"ωB97M-V": 5.3, "PBE0-D3(BJ)": 10.0, "r²SCAN-D4": -7.3, "LC-ωPBE-D3(BJ)": 28.8, "CCSD(T)": 3.6, "ωB97M-V in C-PCM": -1.2}, "energy_without_thermal_terms_by_ωB97M-V_kJ_per_mol": -19.9, "centre": "Si2", "centre's_charge": 1.61, "centre's_neighbours": [{"atoms": "Si2–Ge5", "group": "GeH₃, which leaves", "length_ang": 4.184, "bond_order": 0, "charge": -0.19}, {"atoms": "Si2–O1", "group": "OH", "length_ang": 1.645, "bond_order": 0.75, "charge": -0.91, "hydrogen_bonds_accepted": 0, "angle_from_the_leaving_atom": 78}, {"atoms": "Si2–O3", "group": "OH", "length_ang": 1.618, "bond_order": 0.82, "charge": -0.91, "hydrogen_bonds_accepted": 1, "angle_from_the_leaving_atom": 39}, {"atoms": "Si2–Ge4", "group": "GeH₃", "length_ang": 2.38, "bond_order": 0.91, "charge": 0.15, "angle_from_the_leaving_atom": 150}, {"atoms": "Si2–F6", "group": "F", "length_ang": 1.634, "bond_order": 0.59, "charge": -0.6, "hydrogen_bonds_accepted": 0, "angle_from_the_leaving_atom": 94}], "other_changing_bonds": [{"atoms": "O3–H9", "length_ang": 1.173, "bond_order": 0.45}, {"atoms": "O3–H16", "length_ang": 1.455, "bond_order": 0.22}, {"atoms": "Ge5–H9", "length_ang": 1.921, "bond_order": 0.46}, {"atoms": "F7–H16", "length_ang": 0.995, "bond_order": 0.58}], "other_imaginary_modes_counted_as_real_per_cm": ["42i"]}, {"point": "the products' complex", "molecules": "GeSiH₄O₂F⁻ + GeH₄ + HF", "free_energy_at_25_C_kJ_per_mol": {"ωB97M-V": -92.4, "PBE0-D3(BJ)": -74.6, "r²SCAN-D4": -93.5, "LC-ωPBE-D3(BJ)": -78.4, "CCSD(T)": -90.5, "ωB97M-V in C-PCM": -88.6}, "energy_without_thermal_terms_by_ωB97M-V_kJ_per_mol": -122.1, "centre": "Si2", "centre's_charge": 1.62, "centre's_neighbours": [{"atoms": "Si2–Ge5", "group": "GeH₄, which leaves", "length_ang": 4.181, "bond_order": 0, "charge": 0.39}, {"atoms": "Si2–O1", "group": "OH", "length_ang": 1.656, "bond_order": 0.72, "charge": -0.92, "hydrogen_bonds_accepted": 0}, {"atoms": "Si2–O3", "group": "OH", "length_ang": 1.589, "bond_order": 0.93, "charge": -1.03, "hydrogen_bonds_accepted": 0}, {"atoms": "Si2–Ge4", "group": "GeH₃", "length_ang": 2.385, "bond_order": 0.87, "charge": 0.1}, {"atoms": "Si2–F6", "group": "F", "length_ang": 1.637, "bond_order": 0.58, "charge": -0.6, "hydrogen_bonds_accepted": 0}]}], "barrier": {"at_25_C_kJ_per_mol": {"ωB97M-V": 35.3, "PBE0-D3(BJ)": 45.1, "r²SCAN-D4": 43.1, "LC-ωPBE-D3(BJ)": 43.6, "CCSD(T)": 39.6, "ωB97M-V in C-PCM": 36.8}, "range_over_the_methods_kJ_per_mol": 9.8, "that_range_as_percent_of_ωB97M-V's_barrier": 28, "by_ωB97M-V_it_runs": "from the reactants' complex to saddle 1", "its_parts_by_ωB97M-V_kJ_per_mol": {"energy_in_a_vacuum": 55.5, "the_continuum": -22.2, "zero_point_energy": 0.6, "thermal_enthalpy": -0.3, "minus_T_times_entropy": 1.6}, "the_same_rise_by_the_structures'_B3LYP-D4_kJ_per_mol": 47.7}, "rates": [{"celsius": 25, "barrier_by_ωB97M-V_kJ_per_mol": 35.3, "log10_of_the_rate_per_second_with_1_mol_per_L_of_etchant": {"ωB97M-V": 6.6, "PBE0-D3(BJ)": 4.9, "r²SCAN-D4": 5.2, "LC-ωPBE-D3(BJ)": 5.2, "CCSD(T)": 5.9, "ωB97M-V in C-PCM": 6.3}, "log10_of_the_dilute_rate_constant_from_the_separate_reactants_by_ωB97M-V_L_per_mol_s": 7.2}, {"celsius": 80, "barrier_by_ωB97M-V_kJ_per_mol": 39.3, "log10_of_the_rate_per_second_with_1_mol_per_L_of_etchant": {"ωB97M-V": 7.1, "PBE0-D3(BJ)": 5.7, "r²SCAN-D4": 6.5, "LC-ωPBE-D3(BJ)": 5.3, "CCSD(T)": 6.4, "ωB97M-V in C-PCM": 7.0}}], "net_reaction": {"about": "That bond's reaction with the neutral reagent, between separate molecules in the continuum with no explicit water, each at 1 mol/L but for water, which is pure. Against eight measured equilibria, ωB97M-V's net reactions are 28 kJ/mol (109%) too favourable for the four in which HF replaces a borate's OH, and 6 (47%) off on average for the rest. Against the NBS tables (Wagman et al., J. Phys. Chem. Ref. Data 11, Suppl. 2, 1982), ωB97M-V in SMD hydrates a lone HF 14 kJ/mol (43%) too weakly, and a water 4 kJ/mol (16%) too strongly, which by itself makes the side with HF too high.", "smiles": "F + O[Si](O)([GeH3])[GeH3] >> O[Si](O)(F)[GeH3] + [GeH4]", "free_energy_at_25_C_kJ_per_mol": {"ωB97M-V": -146.1, "PBE0-D3(BJ)": -128.3, "r²SCAN-D4": -145.7, "LC-ωPBE-D3(BJ)": -135.7, "CCSD(T)": -141.7, "ωB97M-V in C-PCM": -146.4}, "energy_without_thermal_terms_by_ωB97M-V_kJ_per_mol": -138.9}, "starts_in_the_search": 11410, "series": ["Si–GeH₃, with OH or GeH₃ on the centre, in which what changes is the number of GeH₃ groups on the centre", "Si(GeH₃)–GeH₃, with H or OH on the centre, in which what changes is the number of OH groups on the centre", "Si(GeH₃)–GeH₃, with OH or F on the centre, in which what changes is the number of F groups on the centre", "M(OH)₂ with two M′H₃ groups, one of which leaves, in which what changes is the elements M and M′", "Si(GeH₃)(OH)₂–GeH₃ with each etchant"], "structures_ang": {"the separate cluster": ["O -1.335 -1.035 1.150", "Si -0.541 0.064 0.185", "O -1.574 1.255 -0.349", "Ge 1.015 1.164 1.622", "Ge 0.428 -1.064 -1.697", "H -1.884 -1.717 0.731", "H -2.167 1.060 -1.092", "H 0.290 1.842 2.804", "H 2.030 0.153 2.190", "H 1.793 2.245 0.845", "H 1.190 -0.071 -2.600", "H 1.421 -2.152 -1.238", "H -0.665 -1.744 -2.552"], "the reactants' complex": ["O 1.406 -0.375 0.912", "Si 0.352 0.228 -0.217", "O 0.194 -0.811 -1.500", "Ge 1.295 2.251 -1.064", "Ge -1.797 0.551 0.806", "F 0.497 -2.781 1.557", "F -0.540 -3.142 -0.448", "H 1.154 -1.260 1.280", "H -0.130 -1.716 -1.258", "H 1.464 3.288 0.066", "H 0.374 2.870 -2.137", "H 2.680 2.008 -1.703", "H -1.715 1.529 2.000", "H -2.381 -0.778 1.338", "H -2.819 1.135 -0.195", "H -0.034 -2.996 0.563"], "saddle 1": ["O -2.017 -1.070 -0.761", "Si -0.812 -0.251 0.149", "O -1.744 -0.058 1.530", "Ge -0.438 1.727 -1.146", "Ge 0.940 -1.879 0.266", "F 2.842 1.508 1.054", "F 0.641 0.801 1.426", "H -1.761 -1.344 -1.655", "H -2.628 -0.444 1.433", "H -1.295 1.778 -2.439", "H 1.036 1.857 -1.597", "H -0.771 3.011 -0.347", "H 2.266 -1.348 -0.328", "H 1.245 -2.296 1.726", "H 0.609 -3.185 -0.505", "H 1.884 1.193 1.196"], "intermediate 1": ["O 2.089 -0.124 -0.067", "Si 0.433 -0.153 0.287", "O 0.044 0.027 -1.488", "Ge -0.748 1.883 0.786", "Ge -0.672 -2.286 0.417", "F 0.792 -0.263 2.029", "F 0.712 1.986 -2.719", "H 2.638 -0.203 0.728", "H 0.301 -0.737 -2.029", "H -1.868 1.630 1.829", "H -1.433 2.598 -0.406", "H 0.185 2.936 1.442", "H -0.797 -3.017 -0.947", "H -2.125 -2.146 0.943", "H 0.021 -3.284 1.382", "H 0.429 1.152 -2.189"], "saddle 2": ["O -1.028 -1.244 0.597", "Si -0.974 0.044 -0.474", "O -1.587 1.468 0.092", "Ge 0.762 0.082 -2.093", "Ge 1.497 0.864 1.409", "F -2.744 -3.028 0.872", "F -2.289 -0.418 -1.352", "H -0.991 1.973 0.667", "H -2.073 -2.325 0.758", "H 1.822 -0.979 -1.740", "H 0.243 -0.210 -3.525", "H 1.437 1.466 -2.100", "H 1.892 0.185 2.797", "H 1.377 2.351 1.975", "H 2.979 1.004 0.851", "H -0.322 -1.233 1.266"], "intermediate 2": ["O 1.640 0.000 1.222", "Si 0.221 0.714 0.814", "O -0.345 -0.067 -0.502", "Ge 0.335 3.060 0.447", "Ge -0.405 -3.253 -0.576", "F -0.809 0.443 2.048", "F -1.305 0.888 -2.583", "H 2.123 0.307 2.005", "H -0.359 -1.123 -0.539", "H -1.075 3.626 0.201", "H 1.217 3.347 -0.781", "H 0.949 3.750 1.679", "H -0.680 -4.037 0.783", "H 0.871 -4.103 -1.006", "H -1.454 -4.068 -1.455", "H -0.925 0.517 -1.757"], "saddle 3": ["O -0.425 0.126 1.984", "Si 0.442 0.700 0.709", "O -0.014 -0.134 -0.600", "Ge 0.289 3.055 0.401", "Ge -0.461 -3.196 -0.522", "F 2.005 0.359 1.040", "F -0.297 0.679 -2.894", "H -0.239 0.465 2.873", "H -0.188 -1.294 -0.568", "H 1.208 3.504 -0.751", "H 0.710 3.797 1.685", "H -1.160 3.447 0.058", "H 0.048 -3.976 0.757", "H 0.192 -4.114 -1.632", "H -1.933 -3.773 -0.578", "H -0.177 0.357 -1.960"], "the products' complex": ["O -2.103 0.858 -0.424", "Si -1.404 0.049 0.840", "O -0.184 0.839 1.483", "Ge -0.932 -2.218 0.270", "Ge 1.739 1.442 -1.538", "F -2.671 -0.020 1.875", "F 1.769 -0.081 2.394", "H -1.505 1.246 -1.081", "H 1.542 -0.057 -1.270", "H -0.319 -2.982 1.463", "H 0.068 -2.303 -0.902", "H -2.213 -2.968 -0.155", "H 0.371 2.104 -1.783", "H 2.420 2.106 -0.330", "H 2.617 1.631 -2.789", "H 0.806 0.354 1.945"]}, "run_times": ["search by a learned potential (OrbMol-v2) plus a model of solvation, 2 runs (13 to 16 atoms): 92 to 1,317 s each on 16 vCPUs (AMD EPYC, Intel Xeon).", "convergence of saddles, with the descents to their ends, by B3LYP-D4 in C-PCM water, in PySCF, 3 runs (16 atoms): 397 to 742 s each on 8 vCPUs (AMD EPYC).", "relaxation of the lowest candidates by B3LYP-D4 in C-PCM water, in PySCF, 5 runs (16 atoms): 26 to 316 s each on 8 vCPUs (AMD EPYC).", "vibrations by B3LYP-D4 in C-PCM water, in PySCF, 8 runs (13 to 16 atoms): 135 to 273 s each on 16 vCPUs (AMD EPYC, Intel Xeon).", "relaxation of the lowest candidates by B3LYP-D4 in C-PCM water, in PySCF, 6 runs (2 to 13 atoms): 12 to 197 s each on 4 vCPUs (AMD EPYC, Intel Xeon).", "search by a learned potential (OrbMol-v2) plus a model of solvation, 4 runs (2 to 10 atoms): 11 to 236 s each on 4 vCPUs (AMD EPYC).", "vibrations by B3LYP-D4 in C-PCM water, in PySCF, 4 runs (2 to 10 atoms): 6 to 152 s each on 4 vCPUs (AMD EPYC, Intel Xeon).", "def2-TZVPD single points in PySCF, in four functionals in SMD water, and in ωB97M-V also in C-PCM and a vacuum, 12 runs (2 to 16 atoms): 11 to 345 s each on 4 vCPUs (AMD EPYC)."]}